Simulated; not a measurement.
{"formula": "GeP2S6", "space_group": "R3", "property": "Seebeck coefficient against doping and temperature", "of": {"carriers": "electrons"}, "method": {"name": "Boltzmann equation at a constant relaxation time, on HSE06's bands with spin–orbit coupling, as our own script fitted them to its levels and r²SCAN's", "program": "The DFT code and BoltzTraP2 26.3.1", "known_error": "In our only tests with gaps over 1 eV in r²SCAN, on three oxides and TiCoSb, whose gaps reach 2.2 eV, it fell short of all 14 measured coefficients, typically by a third."}, "notes": ["BoltzTraP2 interpolated the bands from 335 k-points that symmetry leaves distinct, and misses further points near the edges by about 1 meV.", "Each mass is that of one parabolic band with as many electrons and the same conductivity or Seebeck coefficient.", "The values without an axis are for grains of all orientations side by side.", "While one sign of carrier conducts, the coefficient depends on how the relaxation time changes with energy, and not on its length. The second set of values has scattering in proportion to the density of states, which in doped crystals missed measurements by more, nearly always falling short, and sometimes had the wrong sign.", "The highest power factor is sought among the dopings of 10¹⁷ to 10²¹ per cm³ that give the coefficient the carriers' own sign, and leave the Fermi level within 0.5 eV of the gap.", "Doping only moves the Fermi level in the static crystal's bands, which is crude at 10²¹ per cm³. Phonon drag and polarons are left out, and whether the crystal can be so doped or so heated isn't calculated.", "The remaining notes are on the crystal's structure and ground state.", "The gap in r²SCAN+rVV10 is typically 20 to 30% too narrow, by our tests."], "caution": "Some of these results are doubtful; see the notes after them.", "values": {"net_doping_per_cm3": [1e+18, 1e+19, 1e+20, 1e+21], "seebeck_coefficient_microvolt_per_K": {"300 K": [-392, -210, -128, -75], "600 K": [-595, -402, -243, -116], "900 K": [-695, -498, -309, -140]}, "seebeck_coefficient_with_scattering_by_density_of_states_microvolt_per_K": {"300 K": [-323, -140, 0, 5], "600 K": [-454, -260, -84, 22], "900 K": [-547, -349, -159, -8]}, "seebeck_coefficient_by_axis_microvolt_per_K": {"a": {"300 K": [-393, -212, -140, -77], "600 K": [-606, -413, -253, -116], "900 K": [-700, -502, -313, -137]}, "c": {"300 K": [-389, -205, -95, -63], "600 K": [-563, -370, -209, -117], "900 K": [-678, -480, -295, -149]}}, "conductivity_over_relaxation_time_1e18_per_ohm_m_s": {"300 K": [0.061, 0.58, 4.0, 22], "600 K": [0.034, 0.33, 2.8, 19], "900 K": [0.022, 0.22, 2.0, 15]}, "conductivity_over_relaxation_time_by_axis_1e18_per_ohm_m_s": {"a": {"300 K": [0.064, 0.61, 4.4, 28], "600 K": [0.038, 0.37, 3.3, 23], "900 K": [0.025, 0.25, 2.4, 18]}, "c": {"300 K": [0.053, 0.51, 3.3, 11], "600 K": [0.026, 0.25, 2.0, 10], "900 K": [0.015, 0.14, 1.3, 9.0]}}, "undoped_seebeck_coefficient_microvolt_per_K": {"900 K": -278}, "undoped_seebeck_coefficient_with_scattering_by_density_of_states_microvolt_per_K": {"900 K": -924}, "undoped_seebeck_coefficient_by_axis_microvolt_per_K": {"a": {"900 K": -198}, "c": {"900 K": -647}}, "undoped_conductivity_over_relaxation_time_1e18_per_ohm_m_s": {"900 K": 0.00021}, "undoped_conductivity_over_relaxation_time_by_axis_1e18_per_ohm_m_s": {"a": {"900 K": 0.00025}, "c": {"900 K": 0.00011}}, "undoped_carriers_of_each_sign_per_cm3": {"900 K": 6100000000000000.0}, "fermi_level_above_the_conduction_band_bottom_eV": {"300 K": [-0.05, 0.02, 0.12, 0.23], "600 K": [-0.2, -0.08, 0.05, 0.21], "900 K": [-0.4, -0.22, -0.03, 0.17]}, "conductivity_mass_in_electron_masses": {"300 K": [0.46, 0.49, 0.7, 1.3], "600 K": [0.83, 0.85, 0.99, 1.5], "900 K": [1.3, 1.3, 1.4, 1.8]}, "seebeck_mass_in_electron_masses": {"300 K": [0.45, 0.48, 1.1, 2.6], "600 K": [1.1, 1.1, 1.5, 2.2], "900 K": [1.6, 1.6, 1.7, 1.8]}, "highest_power_factor_over_relaxation_time_1e10_W_per_m_K2_s": {"300 K": 15, "600 K": 27, "900 K": 32}, "doping_at_that_power_factor_per_cm3": {"300 K": 6e+20, "600 K": 6e+20, "900 K": 6e+20}, "seebeck_coefficient_at_that_power_factor_microvolt_per_K": {"300 K": -102, "600 K": -147, "900 K": -174}, "gap_of_these_bands_eV": 1.79}, "structure": {"cell": {"a": 5.881, "c": 19.144}, "sites": [["Ge", "3a", 0, 0, 0], ["P", "3a", 0, 0, 0.2755], ["P", "3a", 0, 0, 0.39], ["S", "9b", 0.0113, 0.3548, 0.7497], ["S", "9b", 0.0129, 0.6565, 0.5833]], "relaxed_in": "r²SCAN+rVV10", "starting_structure": "a calculated one from the Alexandria database"}, "ground_state": {"method": "r²SCAN+rVV10", "program": "dft", "energy_above_hull_meV_per_atom": 14, "magnetic_order": "none"}, "notes_on_the_results": {"notes": ["The bands are r²SCAN's, corrected by a fit to HSE06's own levels at 53 k-points. Near the edges the fit misses a point that is left out of it by about 4 meV, on average.", "The bands have a gap of 1.79 eV, against a gap of 1.18 eV in r²SCAN with spin–orbit coupling.", "Within 0.3 eV of their bottom, the conduction bands have minima at Γ (one valley) and at a point near k = (0.35, 0.29, 0.06) (2 valleys, 0.17 eV higher). Here k is in the reciprocal axes of the conventional cell. Valleys with a barrier of under 15 meV between them count as one.", "The undoped values hang on the gap, and the coefficient above all on the assumption that electrons and holes have the same relaxation time. At 900 K they hold only for a perfect crystal, since a real one's defects can outnumber so few carriers. At 900 K the coefficient can be tens of μV/K off, since the sums count no state over 18 kT from the Fermi level. At 300 and 600 K the gap is too wide for the sums to give them."]}, "run_times": {"this_property": ["r²SCAN single point, 2 runs (9 atoms): 12 s (4×4×4 k-mesh) and 23 s (200 k-points) on 4 vCPUs (AMD EPYC).", "r²SCAN single point with band energies, 4 runs (9 atoms, 4×4×4 k-mesh): from 10 s (bands at 15 k-points) to 17 s (bands at 69 k-points) on 4 vCPUs (AMD EPYC), summing to 54 s.", "r²SCAN+SOC single point with band energies, 6 runs (9 atoms, 4×4×4 k-mesh): from 5 s (bands at 8 k-points) to 42 s (bands at 147 k-points) on 16 vCPUs, summing to 2.1 min.", "Gaussian-process model of a hybrid's correction to the bands, 3 runs: 2 to 3 s each on 4 vCPUs (AMD EPYC), summing to 7 s.", "HSE06+SOC single point with band energies, 2 runs (9 atoms, 36 k-points, light settings): 4.5 min (bands at 20 k-points) and 5.4 min (bands at 25 k-points) on 16 vCPUs (Intel Xeon).", "BoltzTraP2, band interpolation and Boltzmann transport (9 atoms, 12 bands, 335 irreducible k-points): 5 s on 4 vCPUs (AMD EPYC).", "BoltzTraP2, band interpolation and search for valleys (9 atoms, 12 bands, 335 irreducible k-points): 3 s on 4 vCPUs (AMD EPYC).", "Together these used 3.3 vCPU-hours."]}}